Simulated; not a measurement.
{"formula": "NbVCrFe", "space_group": "F-43m", "property": "magnetocrystalline anisotropy and orbital moments", "method": {"name": "r²SCAN with spin–orbit coupling, by second variation with a local stand-in for r²SCAN's exchange–correlation kernel in the spins' response", "program": "dft", "known_error": "We haven't tested its orbital moments against measurements."}, "notes": ["In the calculated order, spins are opposed in all of the Cr–V pairs at 2.62 Å and in all of the Fe–V pairs at 2.62 Å. The real crystal's pattern can be another.", "Orbital moments are means over a site's atoms, within atomic spheres, in second variation, and positive where parallel to the atom's spin.", "The finest k-mesh has 729 points, with 44 empty bands and a smearing of 0.1 eV.", "The remaining notes are on the crystal's structure and ground state.", "r²SCAN puts the magnetic metals Cr, Fe and Co too low in energy beside many of their compounds, so one that has been made can seem unstable, most of all where that element is among its competing phases.", "r²SCAN can give a metal moments that are too large, or that the real one lacks, and can choose the wrong order."], "structure": {"cell": {"a": 6.056}, "sites": [["Nb", "4a", 0, 0, 0], ["V", "4b", 0.5, 0.5, 0.5], ["Cr", "4c", 0.25, 0.25, 0.25], ["Fe", "4d", 0.75, 0.75, 0.75]], "relaxed_in": "r²SCAN", "starting_structure": "a calculated one from the Alexandria database"}, "values": {"anisotropy_constant_MJ_per_m3": null, "spin_magnetisation_T": 0.23, "orbital_moments_μB": {"spins along a": {"Nb": -0.014, "V": -0.032, "Cr": -0.008, "Fe": 0.037}}}, "ground_state": {"method": "r²SCAN", "program": "dft", "energy_above_hull_meV_per_atom": 124, "magnetic_order": "ferrimagnetic"}, "notes_on_the_results": {"notes": ["Spin–orbit coupling is added to the collinear state by second variation. In r²SCAN the spin moments within atomic spheres are Nb −0.52, V −1.63, Cr 1.60, Fe 2.26 μB.", "The crystal and its order are cubic, so to second order in the coupling no direction is favoured. The fourth-order constant that is left isn't calculated. In a metal it is usually some hundredths of a MJ/m³, but can be much more where an atom has a large orbital moment."]}, "run_times": {"this_property": ["r²SCAN single point with force-theorem magnetic anisotropy (4 atoms, 9×9×9 k-mesh, spin-polarised): 42 s on 4 vCPUs (Intel Xeon)."]}}